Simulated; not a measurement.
{"formula": "NbV5Mn6", "space_group": "Cmmm", "property": "magnetic ground state among collinear orders", "method": {"name": "r²SCAN", "program": "dft", "known_error": "On metals of V to Ni other than oxides and halides in our tests, it told rightly whether a magnet has a net moment or is an antiferromagnet in 82 of 96, made strong magnets' net moments 14% too large on average, and gave moments to 13 of 22 that have no magnetic order. Its competing phases and elements may have used any of our builds. Put on one zero, their energies agreed within 0.13 meV per atom in nine of ten, but about one magnetic run in fifty ended in another state."}, "notes": ["The moments are spins alone, and a site's is that within a sphere whose radius is about 0.4 of its atom's shortest bond.", "A label such as V1 counts that element's sites, in the structure's order.", "The polarisation is averaged over about 0.1 eV.", "Moments that are too large can reverse the polarisation's sign, as they do in iron.", "In our tests r²SCAN made most magnetic metals' net moments too large, a few by over half. A weak moment can be several times too large, and even a large one may not be real.", "r²SCAN's large moments on V made several metals' volumes over 5% too large in our tests."], "caution": "Some of these results are doubtful; see the notes after them.", "values": {"magnetic_order": "ferrimagnetic", "kind_of_order_is_decided_in_this_method": true, "net_moment_μB_per_formula_unit": 2.1, "magnetisation_T": 0.15, "site_moments_μB": {"Nb": -0.92, "V1": -2.0, "V2": -2.02, "V3": -1.98, "Mn1": 2.58, "Mn2": 2.67}, "spin_polarisation_at_fermi_level_percent": 12, "list_of_orders": [{"order": "the ground state's order (spins opposed in all of the Mn2–V3 pairs at 2.57 Å and all of the Mn1–V1 pairs at 2.59 Å)", "energy_meV_per_magnetic_atom": 0}, {"order": "spins opposed in none of the Mn2–V3 pairs at 2.57 Å and all of the Mn1–V1 pairs at 2.59 Å (1.5 to 1.9 μB on V)", "energy_meV_per_magnetic_atom": 178}, {"order": "no moments", "energy_meV_per_magnetic_atom": 215}]}, "structure": {"cell": {"a": 4.253, "b": 12.768, "c": 6.018}, "sites": [["Nb", "2a", 0, 0, 0], ["V", "2d", 0, 0, 0.5], ["V", "4i", 0, 0.3316, 0], ["V", "4j", 0, 0.3334, 0.5], ["Mn", "4l", 0, 0.5, 0.2551], ["Mn", "8n", 0, 0.1687, 0.2535]], "relaxed_in": "r²SCAN", "starting_structure": "a calculated one from the Alexandria database"}, "ground_state": {"method": "r²SCAN", "program": "dft", "energy_above_hull_meV_per_atom": 35}, "notes_on_the_results": {"notes": ["By their coarse meshes of k-points, the list's energies can be several meV off.", "Spins are opposed in all of the Mn2–V3 pairs at 2.57 Å and in all of the Mn2–V2 pairs at 2.58 Å.", "This is the lowest state found from 94 collinear starts. The list's distances and energies, per V or Mn atom, are from rougher runs with fewer k-points, on the structure relaxed from parallel spins. Some spins of a parallel start turned over by themselves, so there is no relaxed parallel state to compare with."]}}